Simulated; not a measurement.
{"formula": "Cs4B9S9", "space_group": "P-1", "property": "dielectric response", "method": {"name": "r²SCAN perturbation theory, at 0 K", "program": "dft", "known_error": "In our tests against measurements, in r²SCAN, electronic permittivities of main-group and closed-shell compounds were typically 4% too high (65 crystals), and static ones under 20 were 4% off (85, mostly measured at room temperature)."}, "notes": ["The indices and the reflectance, at normal incidence, hold well below the gap and above the vibrations, and the polarisability is by Clausius and Mossotti's relation. A single permittivity is a mean over directions, and the single index and the reflectance follow from the mean electronic permittivity. The principal indices are listed lowest first, and the birefringence is their spread.", "Tensors have x along a and y in the plane of a and b, and a Born tensor is that of the atom at its site's listed position, with a row for each direction of the field. An element's sites are numbered in the structure's order.", "The listed frequencies are harmonic, at Γ and transverse, with each degenerate set given once. Stability away from Γ wasn't calculated.", "The remaining notes are on the crystal's structure and ground state.", "The gap in r²SCAN is typically 20 to 30% too narrow, by our tests."], "structure": {"cell": {"a": 10.432, "b": 10.465, "c": 10.966, "alpha": 103.44, "beta": 92.16, "gamma": 109.7}, "sites": [["Cs", "2i", 0.0108, 0.1492, 0.3786], ["Cs", "2i", 0.3706, 0.1137, 0.13], ["Cs", "2i", 0.3821, 0.3156, 0.7594], ["Cs", "2i", 0.3787, 0.7445, 0.5297], ["B", "2i", 0.024, 0.3787, 0.8772], ["B", "2i", 0.0315, 0.6618, 0.98], ["B", "2i", 0.0413, 0.4906, 0.1456], ["B", "2i", 0.1332, 0.5615, 0.9179], ["B", "2i", 0.1395, 0.454, 0.0222], ["B", "2i", 0.1414, 0.628, 0.0843], ["B", "2i", 0.1793, 0.8522, 0.3007], ["B", "2i", 0.2302, 0.8237, 0.8565], ["B", "2i", 0.2574, 0.4288, 0.2501], ["S", "2i", 0.0107, 0.232, 0.7362], ["S", "2i", 0.0851, 0.8353, 0.9433], ["S", "2i", 0.1079, 0.4749, 0.2985], ["S", "2i", 0.2577, -0.0007, 0.4314], ["S", "2i", 0.2688, 0.6593, 0.8333], ["S", "2i", 0.2823, 0.776, 0.1935], ["S", "2i", 0.2864, 0.4115, 0.0812], ["S", "2i", 0.3296, 0.9651, 0.7981], ["S", "2i", 0.3697, 0.4067, 0.3607]], "relaxed_in": "r²SCAN", "starting_structure": "a measured one from the Crystallography Open Database"}, "values": {"static_permittivity": 6.43, "electronic_permittivity": 3.37, "ionic_permittivity": 3.06, "refractive_index": 1.83, "principal_refractive_indices": [1.79, 1.851, 1.862], "birefringence": 0.072, "reflectance_below_the_gap": 0.087, "electronic_polarisability_Å3_per_formula_unit": 57.2, "static_permittivity_tensor": [[6.17, -0.17, -0.07], [-0.17, 6.42, -0.14], [-0.07, -0.14, 6.69]], "electronic_permittivity_tensor": [[3.29, 0.03, 0.12], [0.03, 3.43, -0.01], [0.12, -0.01, 3.39]], "born_charges_e": [{"site": "Cs1", "mean": 1.26, "tensor": [[1.19, -0.07, -0.01], [-0.19, 1.29, -0.22], [-0.11, -0.23, 1.31]]}, {"site": "Cs2", "mean": 1.25, "tensor": [[1.28, -0.03, -0.02], [0.08, 1.42, 0.23], [0, 0.1, 1.06]]}, {"site": "Cs3", "mean": 1.46, "tensor": [[1.6, 0.2, -0.04], [0.06, 1.53, 0.03], [-0.06, 0.03, 1.25]]}, {"site": "Cs4", "mean": 1.34, "tensor": [[1.24, -0.1, 0.1], [0.01, 1.19, 0.02], [0.22, 0.16, 1.6]]}, {"site": "B1", "mean": 0.25, "tensor": [[-0.19, -0.08, -0.09], [-0.22, 0.29, 0.6], [-0.26, 0.55, 0.66]]}, {"site": "B2", "mean": 0.1, "tensor": [[-0.27, 0.33, -0.05], [0.01, 0.73, -0.21], [0.02, -0.4, -0.15]]}, {"site": "B3", "mean": 0.1, "tensor": [[0.01, -0.24, 0.67], [-0.15, -0.1, -0.35], [0.31, -0.24, 0.39]]}, {"site": "B4", "mean": 0.26, "tensor": [[0.2, 0.44, -0.28], [0.63, 0.45, -0.48], [-0.31, -0.34, 0.13]]}, {"site": "B5", "mean": 0.24, "tensor": [[0.79, -0.32, 0.34], [-0.38, 0, -0.12], [0.55, -0.16, -0.05]]}, {"site": "B6", "mean": 0.1, "tensor": [[-0.21, 0.1, 0.14], [0.31, 0.24, 0.48], [0.42, 0.5, 0.27]]}, {"site": "B7", "mean": 1.21, "tensor": [[1.1, 0.29, -0.1], [0.35, 0.85, 1.34], [0, 1.4, 1.69]]}, {"site": "B8", "mean": 1.2, "tensor": [[0.99, 0.34, -0.73], [0.33, 2.22, -0.66], [-0.73, -0.75, 0.38]]}, {"site": "B9", "mean": 1.23, "tensor": [[1.85, -0.63, 0.64], [-0.69, 0.12, -0.66], [0.63, -0.62, 1.72]]}, {"site": "S1", "mean": -0.92, "tensor": [[-1.07, -0.29, -0.15], [-0.41, -0.79, -0.47], [-0.31, -0.5, -0.91]]}, {"site": "S2", "mean": -0.82, "tensor": [[-0.9, -0.23, 0.31], [-0.4, -0.91, 0.31], [0.33, 0.22, -0.66]]}, {"site": "S3", "mean": -0.87, "tensor": [[-1.31, 0.25, -0.1], [0.32, -0.55, 0.11], [-0.32, 0.18, -0.74]]}, {"site": "S4", "mean": -1.59, "tensor": [[-1.03, -0.07, -0.1], [-0.15, -1.66, -0.76], [-0.2, -0.79, -2.08]]}, {"site": "S5", "mean": -0.9, "tensor": [[-0.67, 0, 0.16], [0.18, -1.58, 0.14], [0.11, 0.28, -0.45]]}, {"site": "S6", "mean": -0.86, "tensor": [[-0.78, 0.07, 0.17], [0.17, -0.73, -0.46], [0.3, -0.41, -1.08]]}, {"site": "S7", "mean": -0.93, "tensor": [[-0.82, 0.15, -0.29], [0.12, -0.51, 0.32], [-0.08, 0.27, -1.46]]}, {"site": "S8", "mean": -1.56, "tensor": [[-1.17, -0.48, 0.19], [-0.45, -2.25, 0.43], [0.23, 0.55, -1.25]]}, {"site": "S9", "mean": -1.57, "tensor": [[-1.83, 0.38, -0.76], [0.49, -1.25, 0.37], [-0.74, 0.22, -1.64]]}], "infrared_active_frequencies_cm-1": [30, 32, 39, 40, 47, 49, 52, 58, 63, 67, 72, 80, 90, 99, 110, 118, 126, 133, 138, 142, 150, 166, 173, 195, 211, 214, 215, 262, 307, 309, 359, 361, 380, 425, 426, 431, 434, 438, 444, 522, 536, 541, 592, 599, 601, 619, 620, 772, 777, 795, 798, 803, 817, 836, 900, 926, 927, 935, 938, 955, 1002, 1010, 1013], "permittivity_that_each_adds": [0.33, 0.23, 0.04, 0.38, 0.01, 0.11, 0.1, 0.04, 0.4, 0.42, 0.15, 0.16, 0.09, 0.15, 0.04, 0.11, 0.0, 0.1, 0.0, 0.0, 0.0, 0.0, 0.0, 0.0, 0.01, 0.0, 0.0, 0.0, 0.01, 0.01, 0.0, 0.0, 0.0, 0.0, 0.0, 0.0, 0.0, 0.0, 0.0, 0.0, 0.01, 0.01, 0.0, 0.0, 0.0, 0.0, 0.0, 0.01, 0.01, 0.02, 0.0, 0.0, 0.0, 0.0, 0.02, 0.02, 0.04, 0.02, 0.01, 0.0, 0.0, 0.0, 0.0], "other_optical_frequencies_cm-1": [26, 28, 33, 35, 42, 44, 47, 50, 52, 57, 64, 67, 73, 78, 89, 98, 106, 123, 124, 131, 135, 148, 180, 191, 199, 204, 206, 206, 209, 216, 335, 337, 344, 358, 359, 376, 431, 431, 432, 434, 437, 440, 444, 449, 451, 681, 683, 700, 733, 753, 758, 759, 762, 768, 790, 793, 800, 913, 923, 941, 960, 963, 979, 983, 985, 1004], "highest_polar_longitudinal_frequency_cm-1": 1014}, "ground_state": {"method": "r²SCAN", "program": "dft", "energy_above_hull_meV_per_atom": 0, "magnetic_order": "none"}, "notes_on_the_results": {"notes": ["Of the 3.06 that the ions add to the mean permittivity, 0.42 comes from the vibration at 67 cm⁻¹ (kinetic energy 52% Cs, 34% S and 14% B), 0.40 from that at 63 cm⁻¹ (61% Cs, 27% S and 11% B) and 0.38 from that at 40 cm⁻¹ (82% Cs and 13% S). The lowest vibration that adds 0.1 or more is at 30 cm⁻¹ (92% Cs), and adds 0.33. The polar vibrations' mean frequency, weighted by what each adds and taken over inverse squares, is 50 cm⁻¹.", "The lowest optical vibration's kinetic energy is 90% Cs, and the highest one's 96% B.", "The structure's symmetry forbids piezoelectricity."]}, "run_times": {"this_property": ["r²SCAN DFPT Γ-point phonons, permittivity and Born charges with their ground state (44 atoms, 12 k-points, further k-points of its own for the field's response): 6.0 min on 16 vCPUs (Intel Xeon)."]}}